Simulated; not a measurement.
{"material": "amorphous Hf₅₇Al₂₃Mg₂₀ oxide", "nominal_atomic_percent": {"Al": 8.57, "Hf": 21.23, "Mg": 7.45, "O": 62.76}, "how_its_cells_were_made": "The learned potential PET-MAD-S 1.6 cooled 6 melts of about 98 atoms (starting temperature 4000 to 4400 K) at 89 to 96 K/ps, with its pressure corrected to DFT's, to 45% of their starting temperature, and then to 300 K in a few ps. VASP, in r²SCAN+rVV10 without spin, then relaxed each glass's atoms and volume at 0 K. Springs kept the hot anions from pairing. So fast a quench leaves more disorder than a real glass has, and the composition may really crystallise or unmix.", "cells": 6, "density": {"method": "The volume that VASP's r²SCAN+rVV10 gave after the learned potential's quench.", "known_error": "It was 4% from the measured density (root mean square) in 45 oxide glasses and dense films.", "g_per_cm3": 7.31}, "thermal_conductivity": {"method": "Calculated by the harmonic theory of Allen and Feldman, in r²SCAN+rVV10 without spin, by our plane-wave PAW DFT code. That relaxed each cell's atoms again at its volume, to 0.003 eV/Å, and found its force constants by perturbation theory, at 500 eV and Γ. They were interpolated to 4×4×4 wavevectors, with the long-ranged forces of the Born charges. A mode's diffusivity sums its couplings to the others by the heat flux, and we gave that sum's delta function a Gaussian's standard deviation of 1.2 to 1.3 meV, which is four spacings of the lower half of the modes. The modes have Bose–Einstein statistics, and the structure is frozen at every temperature. Anharmonicity, the long free paths of sound waves, any electrons' heat and a film's interfaces are left out.", "known_error": "It usually reads low, and it failed its check on films. For about 55 bulk oxide glasses at room temperature, it gave a median 0.8 of the measured value, and 0.65 to 1.1 for eight in ten. About a quarter of those were measured as diffusivities, which we multiplied by our own heat capacities. For 19 oxide and nitride films the median was 0.8 too, but that range was 0.5 to 1.6, and it predicted the changes between one laboratory's films no better than assuming none. In–Zn and In–Ga–Zn oxides read 0.45 to 0.75, and no oxide of Hf or Zr could be checked. Other temperatures are nearly unchecked, and the cold values can be much lower still, as Si₃N₄'s was at 100 K.", "numerical_tests": "In tests on three to fourteen oxide cells each, other k-points, a higher cutoff or HSE06 moved the value at 300 K by under 2%. Twice the atoms moved Al₂O₃'s by 2%, and SiO₂'s by −1 ± 8%. VASP's force constants, with our own sum, agreed within 3% in two cells.", "at_300_k_w_per_m_k": 0.864, "its_standard_error_over_the_cells": 0.01, "by_cell_at_300_k_w_per_m_k": {"1": 0.855, "2": 0.801, "3": 0.886, "4": 0.886, "5": 0.863, "6": 0.892}, "thermal_diffusivity_at_300_k_mm2_per_s": 0.338, "by_temperature_w_per_m_k": {"100 K": 0.381, "150 K": 0.554, "200 K": 0.69, "250 K": 0.791, "300 K": 0.864, "400 K": 0.956, "500 K": 1.01, "600 K": 1.04}}, "minimum_thermal_conductivity": {"method": "Cahill and Pohl's formula, for comparison, with the speeds of sound from Voigt's averages of VASP's r²SCAN+rVV10 elastic constants. For those a learned potential proposed how the ions follow a strain.", "known_error": "For about 75 oxides and nitrides, the value at 300 K was a median 1.0 times the measured one, and 0.7 to 1.6 for eight in ten. Such cells' Young's moduli average about a fifth under the measured ones, so the speeds are probably a tenth low.", "longitudinal_and_transverse_speeds_km_per_s": [5.36, 2.84], "at_300_k_w_per_m_k": 1.0, "at_high_temperature_w_per_m_k": 1.2}, "thermodynamics": {"method": "Our harmonic sums over the same r²SCAN+rVV10 modes of our DFT code, at constant volume.", "known_error": "They weren't checked against measurements. They leave out anharmonicity, expansion, the glass transition and the configurational entropy.", "heat_capacity_j_per_g_k": {"100 K": 0.133, "150 K": 0.207, "200 K": 0.268, "250 K": 0.314, "300 K": 0.349, "400 K": 0.394, "500 K": 0.42, "600 K": 0.436}, "vibrational_entropy_at_300_k_j_per_k_and_mole_of_atoms": 18.2, "zero_point_energy_mev_per_atom": 73.2}, "vibrations": {"method": "Our sums over the same harmonic r²SCAN+rVV10 modes and Allen–Feldman diffusivities of our DFT code, with the cells pooled. A participation ratio is 1 where all atoms share a mode's energy equally.", "known_error": "They weren't checked against measurements. In four cells of various glasses, VASP's wavenumbers agreed within about 5 cm⁻¹ (root mean square). So small a cell describes the lowest band poorly, and overstates a localised mode's participation ratio.", "columns": ["per cent of the modes", "their mean diffusivity in mm²/s", "per cent of the conductivity at 300 K", "their mean participation ratio at Γ", "per cent of the infrared intensity at Γ, by the Born charges of every cell"], "by_wavenumber_per_cm": {"0 to 100": [7.6, 0.57, 17.4, 0.19, 0.9], "100 to 200": [16.3, 0.344, 21.7, 0.27, 4.6], "200 to 300": [14.8, 0.312, 16.5, 0.38, 14.0], "300 to 400": [14.8, 0.327, 15.6, 0.38, 20.3], "400 to 500": [14.4, 0.318, 12.8, 0.37, 22.5], "500 to 600": [12.3, 0.281, 8.1, 0.32, 17.1], "600 to 700": [8.7, 0.279, 4.7, 0.27, 10.4], "700 to 800": [7.3, 0.23, 2.6, 0.2, 5.9], "800 to 900": [3.3, 0.152, 0.6, 0.1, 3.4], "900 to 1000": [0.5, 0.036, 0.0, 0.03, 0.7], "1000 to 1100": [0.1, 0.014, 0.0, 0.02, 0.2]}}, "dielectric_response": {"method": "Perturbation theory in r²SCAN+rVV10 by our DFT code, on a shifted 2×2×2 mesh, with the ions' part from the harmonic modes at Γ. One soft mode can dominate that part in a cell, so these are medians over every cell.", "known_error": "These weren't themselves checked against measurements. In 356 oxide cells both constants were a median 2% above those of a method in VASP, whose static constant erred by about 25% against measured oxides. That one was 1.6 to 1.8 times too high for five of nine films with much La or Zr, and only 0.4 to 0.6 of the four highest measured constants, those of Nb₂O₅, SrTa₂O₆, LaLuO₃ and a bismuth borate.", "electronic_dielectric_constant": 3.79, "static_dielectric_constant": 16.0, "mean_born_charges_e": {"Al": 2.91, "Hf": 4.76, "Mg": 2.15, "O": -2.27}}, "run_times": ["r²SCAN+rVV10 relaxation, perturbation theory with a field and Allen–Feldman sums in our DFT code, 6 runs (97 to 102 atoms): 549 to 749 s each on 16 vCPUs (AMD EPYC)."]}